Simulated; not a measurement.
{"formula": "V5Cr4Au", "space_group": "P4/mmm", "property": "Bader charges", "method": {"name": "r²SCAN, with Bader's analysis of the density", "program": "our DFT code", "known_error": "In our tests on over 100 crystals, our DFT code's and VASP's mean charges of an element differed by 0.01 e in the median, and by about 0.3 e at most, in perchlorates, where our DFT code's match a calculation with all the electrons."}, "notes": ["Sites are numbered by element in the order of the structure's list, and are given only where an element's atoms differ by 0.05 e or more.", "A Bader charge is not an oxidation state: in a salt it's usually smaller, and in an alloy it also counts how the atoms share the space.", "Our own script averages the atoms' charges, and gives any maximum of the density on a bond between two like atoms of a non-metal or metalloid to those atoms.", "Electrons between the atoms, as in an electride, count as an atom's unless the density has a maximum there.", "The values leave out spin–orbit coupling.", "The remaining notes are on the crystal's structure and ground state.", "r²SCAN puts the magnetic metals Cr, Fe and Co too low in energy beside many of their compounds, so one that has been made can seem unstable, most of all where that element is among its competing phases.", "r²SCAN can give a metal moments that are too large, or that the real one lacks, and can choose the wrong order."], "structure": {"cell": {"a": 2.995, "c": 14.965}, "sites": [["V", "1a", 0, 0, 0], ["V", "2g", 0, 0, 0.1941], ["V", "2g", 0, 0, 0.3821], ["Cr", "2h", 0.5, 0.5, 0.0974], ["Cr", "2h", 0.5, 0.5, 0.2928], ["Au", "1d", 0.5, 0.5, 0.5]], "relaxed_in": "r²SCAN", "starting_structure": "a calculated one from the Alexandria database"}, "values": {"mean_charges_e": {"V": 0.56, "Cr": -0.41, "Au": -1.16}, "charges_of_unlike_sites_e": {"V1": 0.45, "V2": 0.49, "V3": 0.68, "Cr1": -0.43, "Cr2": -0.38}, "mean_basin_volumes_Å3": {"V": 11.5, "Cr": 14.0, "Au": 20.7}}, "ground_state": {"method": "r²SCAN", "program": "our DFT code", "energy_above_hull_meV_per_atom": 67, "magnetic_order": "ferrimagnetic"}, "run_times": {"this_property": ["Our DFT code, r²SCAN single point with Bader charges (10 atoms, 676 k-points, spin-polarised): 2.0 min on 4 vCPUs (AMD EPYC)."]}}